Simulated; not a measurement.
{"title": "The residual resistivity of TiSi2 (C54) with S on sites of Si, 2.9 for each 100 of all its sites, which is 4% of its Si sites", "composition, at.%": {"Ti": 33.3, "Si": 63.8, "S": 2.9}, "the perfect crystal": "TiSi2 (C54), Fddd (70)", "series": ["The residual resistivity of TiSi2 (C54) with S on sites of Si", "The residual resistivity of TiSi2 (C54) with defects, about 3 for each 100 of all the crystal's sites", "The residual resistivity of silicides with S on sites of Si, about 3 for each 100 of all the crystal's sites"], "method": "The Kubo–Greenwood formula, summed by our own script on the levels and velocities of plane-wave PAW DFT in VASP 6.6.1, in r²SCAN, PBEsol and LDA, all on structures that PBEsol relaxed at 400 eV on 2×2×2 k-points. Each method has one self-consistent run on each cell, on 8 other inequivalent k-points, at 400 eV, with a Gaussian smearing of 0.1 eV and the PBE PAW datasets Si, S and Ti_pv. The runs have no spin, and no moments were tried. A periodic cell conducts perfectly by itself, so each one's conductivity, as a mean over directions, was summed with an added scattering rate η of 0.1 to 0.5 eV (a Lorentzian's half width), and fitted to 1/(ρ + aη) + cη. The result is the cells' mean ρ, and the extrapolation is our own. The atoms are at rest, so it leaves out phonons, as well as grain boundaries, surfaces, spin–orbit coupling and localisation beyond the cell.", "structures found by": "Three supercells of different shapes each had 70 Ti and 140 Si sites. In each, 6 random Si atoms were replaced by S. Each cell was shaken and relaxed on the learned potential PET-MAD, and PBEsol then relaxed its atoms and its cell. The disorder is frozen in, and wasn't annealed. We didn't calculate whether the crystal would hold so much, or would hold it in this form, so a real film may instead have other defects, clusters or a second phase.", "our tests": "We compared about 680 of our results with about 3 defects for each 100 sites, in PBEsol, with the dilute limit by another method and program, which they needn't match exactly. In hosts with ample carriers, about 530 defects with no spin gave a median of 0.99 times that limit, with four fifths between 0.78 and 1.22 times, and all between 0.3 and 2.5. Another 70 weak scatterers, whose limit is under 5 µΩ·cm, gave 0.8 to 2.3 times, and 34 that were run with spin 0.2 to 1.9. In semimetals and other hosts with few carriers, 46 gave 0.1 to 3.3 times. That leaves out the cases that we call unresolved and ten whose guests lay in another place, and no larger amount was compared. The functionals share these errors, so their spread is no bound on them.", "lab check": "This method narrowly passed its lab check on crystals. r²SCAN (or PBEsol, for three with moments) was off by a factor of 1.32 on average, where our limit for passing is 1.35, against the measured residual resistivities of 21 crystals with 2 to 26% of vacancies or solutes. It gave 0.6 to 1.3 times the measured value, but 3.5 times for one nitride whose perfect crystal is unstable. It put in the right order all ten pairs that differ only in amount, and whose measured values differ by over 20%. None had interstitials or exchanged atoms, and none was of NiAl, TiN, Ru, Mo, Rh or Ir.", "doubts": ["Some of these results are doubtful; see the notes after them."], "results": {"r²SCAN": {"the residual resistivity, in µΩ·cm": 15.7, "the same from each cell alone, µΩ·cm": [18.4, 15.5, 13.3], "the same from η of 0.2 to 0.6 eV, µΩ·cm": 20.4, "the same for the perfect crystal, which should give zero, µΩ·cm": 1.1, "states at the Fermi level, per eV and atom": 0.29, "the perfect crystal's states there": 0.36}, "PBEsol": {"the residual resistivity, in µΩ·cm": 15.5, "the same from each cell alone, µΩ·cm": [18.0, 15.3, 13.2], "the same from η of 0.2 to 0.6 eV, µΩ·cm": 20.8, "the same for the perfect crystal, which should give zero, µΩ·cm": 1.4, "states at the Fermi level, per eV and atom": 0.32, "the perfect crystal's states there": 0.39}, "LDA": {"the residual resistivity, in µΩ·cm": 15.6, "the same from each cell alone, µΩ·cm": [18.1, 15.3, 13.3], "the same from η of 0.2 to 0.6 eV, µΩ·cm": 21.0, "the same for the perfect crystal, which should give zero, µΩ·cm": 1.4, "states at the Fermi level, per eV and atom": 0.32, "the perfect crystal's states there": 0.4}}, "the methods' range, as % of their mean": 1, "the resistivity over the number of defects for each 100 of all the sites, µΩ·cm": {"r²SCAN": 5.5, "PBEsol": 5.4, "LDA": 5.5}, "each element's rough share of the states at the Fermi level within the atoms' spheres, in r²SCAN, %": {"Ti": 82, "Si": 17, "S": 1}, "the relaxed cells, in PBEsol": {"density, g/cm³": 4.2, "the perfect crystal's density, g/cm³": 4.18, "swelling over the perfect crystal with as many sites, % by volume (unsure by 0.5 points or more)": -0.1, "the largest principal strain of any cell against the perfect crystal, at equal volumes, % (unsure by up to 2 points)": 0.2, "rms move of the atoms from their sites, Å": 0.05, "shortest and typical distance from an atom of the first element to the nearest of the second, Å": {"S–S": [2.78, 4.78], "S–Ti": [2.41, 2.46], "S–Si": [2.4, 2.56], "Ti–Ti": [3.01, 3.16], "Ti–Si": [2.48, 2.53], "Si–Si": [2.43, 2.5]}}, "the first cell": {"vectors, Å": [[-4.753, -12.253, 4.246], [4.759, 4.091, 12.762], [-11.886, 8.173, 4.253]], "atoms, Å": [["Si", -3.56, -8.81, 6.36], ["Si", -14.27, -2.76, 12.74], ["Si", -2.37, -5.41, 8.5], ["Si", -3.59, -3.37, 6.39], ["Si", -3.63, -0.68, 6.5], ["Si", -2.37, -2.79, 8.48], ["Si", -2.37, 2.75, 8.52], ["Si", -1.18, 0.76, 6.37], ["Si", -1.21, 3.38, 6.36], ["Si", 0.04, 1.34, 8.47], ["Si", -4.76, -5.41, 12.76], ["Si", -3.57, -7.45, 10.61], ["Si", -3.57, -4.78, 10.63], ["Si", -2.38, -6.8, 12.74], ["Si", -2.44, -1.34, 12.84], ["Si", -1.18, -3.43, 10.62], ["Si", 0.01, -2.79, 12.76], ["Si", 0.0, 2.74, 12.77], ["Si", 1.29, 0.77, 10.58], ["Si", 1.16, 3.39, 10.63], ["Si", 2.39, 1.34, 12.75], ["Si", -2.32, -5.4, 16.94], ["Si", -1.2, -7.47, 14.83], ["Si", -1.16, -4.77, 14.85], ["Si", -4.82, -10.92, 4.16], ["Si", -4.75, -5.42, 4.24], ["Si", 1.21, -3.36, 14.88], ["Si", 1.19, -0.69, 14.87], ["Si", -2.37, -6.82, 4.25], ["Si", -1.17, -3.4, 2.1], ["Si", -1.21, -0.78, 2.04], ["Si", -11.81, 5.35, 8.48], ["Si", -4.77, -9.44, 8.5], ["Si", -5.96, 0.72, 6.36], ["Si", -5.96, 3.39, 6.42], ["Si", -4.77, 1.35, 8.49], ["Si", -9.48, -5.42, 12.75], ["Si", -3.56, 4.79, 6.37], ["Si", -8.31, -4.79, 10.63], ["Si", -2.37, 5.42, 8.5], ["Si", -7.13, -1.34, 12.77], ["Si", -5.95, -3.38, 10.63], ["Si", -5.96, -0.7, 10.65], ["Si", -4.77, -2.75, 12.75], ["Si", -4.75, 2.75, 12.77], ["Si", -3.64, 0.76, 10.63], ["Si", -3.56, 3.39, 10.64], ["Si", -2.4, 1.35, 12.77], ["Si", -2.36, 6.83, 12.77], ["Si", -1.19, 4.79, 10.63], ["Si", -5.93, -4.79, 14.9], ["Si", -0.01, 5.38, 12.74], ["Si", -4.75, -1.34, 17.03], ["Si", -3.57, -3.37, 14.89], ["Si", -3.59, -0.69, 14.92], ["Si", -2.36, -2.74, 16.99], ["Si", -7.13, -1.33, 4.27], ["Si", -1.19, 0.7, 14.85], ["Si", -1.18, 3.38, 14.91], ["Si", -4.84, -2.81, 4.25], ["Si", -4.82, 2.74, 4.34], ["Si", -3.57, 0.69, 2.1], ["Si", -2.37, 1.36, 4.26], ["Si", -7.14, -5.42, 8.5], ["Si", -5.87, -7.39, 6.36], ["Si", -5.95, -4.78, 6.38], ["Si", -4.74, -6.82, 8.5], ["Si", -4.77, -1.36, 8.56], ["Si", -8.31, 4.78, 6.4], ["Si", -8.24, 7.41, 6.38], ["Si", -7.12, 5.41, 8.53], ["Si", -11.87, -1.28, 12.74], ["Si", -10.7, -3.37, 10.66], ["Si", -10.69, -0.7, 10.62], ["Si", -9.53, -2.74, 12.8], ["Si", -9.51, 2.75, 12.76], ["Si", -8.32, 0.72, 10.63], ["Si", -8.32, 3.39, 10.64], ["Si", -7.13, 1.34, 12.76], ["Si", -7.1, 6.76, 12.76], ["Si", -5.94, 4.78, 10.65], ["Si", -5.87, 7.38, 10.63], ["Si", -4.74, 5.42, 12.77], ["Si", -9.43, -1.27, 17.0], ["Si", -8.33, -3.38, 14.9], ["Si", -8.3, -0.68, 14.87], ["Si", -7.13, -2.74, 17.01], ["Si", -7.12, 2.76, 17.01], ["Si", -5.94, 0.72, 14.89], ["Si", -5.94, 3.39, 14.89], ["Si", -4.75, 1.34, 17.02], ["Si", -9.5, 2.76, 4.25], ["Si", -3.56, 4.79, 14.89], ["Si", -3.54, 7.46, 14.88], ["Si", -7.14, 1.33, 4.23], ["Si", -11.86, -5.42, 8.5], ["Si", -10.77, -7.4, 6.39], ["Si", -10.69, -4.77, 6.38], ["Si", -9.52, -6.83, 8.52], ["Si", -9.5, -1.33, 8.51], ["Si", -8.32, -3.38, 6.38], ["Si", -8.33, -0.71, 6.39], ["Si", -7.14, -2.75, 8.52], ["Si", -7.14, 2.74, 8.52], ["Si", -13.07, 0.73, 10.63], ["Si", -1.19, -4.78, 6.36], ["Si", -11.88, 1.34, 12.76], ["Si", 0.04, -1.35, 8.41], ["Si", -10.68, 4.79, 10.63], ["Si", -10.76, 7.42, 10.56], ["Si", -9.49, 5.42, 12.76], ["Si", 2.31, 2.85, 8.5], ["Si", -13.08, -0.62, 14.87], ["Si", 0.01, -5.43, 12.74], ["Si", -10.7, 0.72, 14.9], ["Si", -10.69, 3.38, 14.87], ["Si", -9.5, 1.35, 17.02], ["Si", -9.52, 6.84, 16.99], ["Si", -8.31, 4.8, 14.89], ["Si", -8.33, 7.42, 14.88], ["Si", -7.12, 5.43, 17.01], ["Si", -7.13, 10.92, 16.96], ["Si", -5.85, 8.88, 14.98], ["Si", -10.64, -0.66, 19.16], ["Si", -9.47, 5.45, 4.31], ["Si", -14.25, -1.28, 8.48], ["Si", -8.31, 0.73, 19.16], ["Si", -13.06, -0.69, 6.37], ["Si", -11.89, -2.73, 8.52], ["Si", -11.89, 2.74, 8.49], ["Si", -10.7, 0.71, 6.38], ["Si", -10.69, 3.38, 6.37], ["Si", -9.51, 1.33, 8.5], ["Si", -9.5, 6.8, 8.47], ["S", -15.47, -3.33, 10.61], ["S", -1.19, -0.74, 10.64], ["S", -2.39, -1.3, 4.25], ["S", -8.33, -8.91, 6.37], ["S", -8.36, 8.91, 10.52], ["S", -7.05, 9.49, 12.9], ["Ti", -1.18, -6.11, 10.62], ["Ti", -2.38, -8.2, 8.49], ["Ti", -1.17, 1.96, 10.63], ["Ti", -2.32, -0.01, 8.58], ["Ti", -3.56, -6.12, 14.88], ["Ti", 0.0, 4.1, 8.49], ["Ti", -1.18, -2.04, 14.88], ["Ti", -2.38, -4.07, 12.74], ["Ti", -3.54, -2.04, 2.19], ["Ti", -0.02, -0.02, 12.67], ["Ti", -5.94, -10.22, 6.36], ["Ti", 2.38, 4.11, 12.74], ["Ti", -3.56, -6.1, 6.38], ["Ti", -4.76, -8.18, 4.23], ["Ti", -1.22, -2.02, 6.28], ["Ti", -2.38, -4.01, 4.24], ["Ti", 1.22, 2.02, 6.36], ["Ti", -0.02, -0.01, 4.16], ["Ti", -3.55, 6.12, 10.64], ["Ti", -4.74, 4.08, 8.52], ["Ti", -5.95, -2.04, 14.89], ["Ti", -7.13, -4.08, 12.77], ["Ti", -3.55, 2.05, 14.9], ["Ti", -4.75, 0.0, 12.77], ["Ti", -1.13, 6.17, 14.89], ["Ti", -2.37, 4.09, 12.77], ["Ti", -8.32, -6.2, 6.38], ["Ti", -4.72, -4.1, 17.08], ["Ti", -5.94, -2.03, 6.4], ["Ti", -7.13, -4.08, 4.25], ["Ti", -3.55, 2.03, 6.39], ["Ti", -4.68, -0.03, 4.26], ["Ti", -5.94, -6.12, 10.62], ["Ti", -7.16, -8.18, 8.42], ["Ti", -3.5, -2.0, 10.64], ["Ti", -4.76, -4.08, 8.51], ["Ti", -10.81, -2.1, 14.96], ["Ti", -11.91, -4.08, 12.8], ["Ti", -8.32, 2.06, 14.89], ["Ti", -9.51, 0.01, 12.76], ["Ti", -5.94, 6.15, 14.89], ["Ti", -7.13, 4.07, 12.77], ["Ti", -8.32, -2.03, 19.15], ["Ti", -4.79, 8.2, 12.78], ["Ti", -10.7, -2.04, 6.39], ["Ti", -7.13, 0.01, 17.02], ["Ti", -8.32, 2.04, 6.38], ["Ti", -4.74, 4.09, 17.01], ["Ti", -5.94, 6.12, 6.39], ["Ti", -7.13, 4.08, 4.27], ["Ti", -8.33, -2.04, 10.65], ["Ti", -9.51, -4.08, 8.52], ["Ti", -5.94, 2.05, 10.64], ["Ti", -7.13, 0.0, 8.51], ["Ti", 1.13, -2.0, 10.61], ["Ti", 0.0, -4.07, 8.49], ["Ti", -8.29, 10.22, 14.83], ["Ti", -9.4, 8.23, 12.66], ["Ti", -10.69, 2.07, 19.13], ["Ti", -11.87, -0.09, 17.01], ["Ti", -13.08, 2.05, 6.36], ["Ti", -9.5, 4.09, 17.01], ["Ti", -10.71, 6.22, 6.37], ["Ti", -7.13, 8.17, 17.0], ["Ti", -13.13, -2.07, 10.63], ["Ti", -14.29, -4.05, 8.58], ["Ti", -10.7, 2.05, 10.63], ["Ti", -11.89, 0.01, 8.5], ["Ti", -8.32, 6.22, 10.63], ["Ti", -9.51, 4.07, 8.5]]}, "notes_on_the_results": {"doubts": ["In r²SCAN, PBEsol and LDA a higher range of η moves the value by over 20%.", "The perfect crystal should give zero, but gives 1.4 µΩ·cm in LDA, as the fit can take low transitions between a crystal's own bands for scattering. This value may be too high by about as much."]}, "run_times": ["relaxations with the learned potential PET-MAD, and not DFT, 4 runs (210 atoms): 32 to 51 s each on 4 vCPUs (AMD EPYC, Intel Xeon).", "PBEsol relaxation, in VASP, 4 runs (210 atoms): 601 to 2,235 s each on 32 vCPUs (AMD EPYC, Intel Xeon).", "r²SCAN single point with optical matrix elements, in VASP, 6 runs (210 atoms): 2,737 to 3,682 s each on 32 vCPUs (AMD EPYC, Intel Xeon).", "PBEsol single point with optical matrix elements, in VASP, 6 runs (210 atoms): 1,251 to 2,320 s each on 32 vCPUs (AMD EPYC, Intel Xeon).", "LDA single point with optical matrix elements, in VASP, 6 runs (210 atoms): 875 to 2,397 s each on 32 vCPUs (AMD EPYC, Intel Xeon)."]}